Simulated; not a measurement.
{"formula": "La2Pd6Ge", "space_group": "C2/m", "property": "plasma frequency and Fermi velocity", "method": {"name": "r²SCAN", "program": "The DFT code and BoltzTraP2 26.3.1", "known_error": "In our tests on 28 metals, its plasma frequencies missed the measured ones by 13% in the median and were mostly too high, most of all in the magnets Fe and FeSn, at 1.7 and 2.6 times the measured."}, "notes": ["BoltzTraP2 interpolated the bands from 889 irreducible k-points. The sums over the Fermi surface are at 300 K, without spin–orbit coupling. The plasma frequency is Drude's, unscreened. All electrons are taken to have one mean free path λ, which isn't calculated. Correlations that make electrons heavier are left out."], "structure": {"cell": {"a": 9.948, "b": 5.709, "c": 6.214, "beta": 104.01}, "sites": [["La", "4i", 0.3628, 0, 0.1763], ["Pd", "4i", 0.1199, 0, 0.6915], ["Pd", "8j", 0.1374, 0.2554, 0.3124], ["Ge", "2a", 0, 0, 0]], "relaxed_in": "r²SCAN", "starting_structure": "a calculated one from the Alexandria database"}, "values": {"plasma_frequency_eV": 3.32, "rms_fermi_velocity_1e5_m_per_s": 3.82, "resistivity_times_mean_free_path_1e-16_ohm_m2": 18.8, "lowest_plasma_frequency_eV": 2.95, "highest_plasma_frequency_eV": 3.71, "resistivity_times_mean_free_path_along_best_axis_1e-16_ohm_m2": 15.1, "resistivity_times_mean_free_path_along_worst_axis_1e-16_ohm_m2": 23.3}, "ground_state": {"method": "r²SCAN", "program": "dft", "energy_above_hull_meV_per_atom": 40, "magnetic_order": "none"}, "notes_on_the_results": {"notes": ["The plasma frequency is 3.71 eV at 26° from [101], 3.25 along b and 2.95 along [10−1], with a root mean square of 3.32. On their own k-mesh, these sums have 0.55 states per eV and atom at the Fermi level.", "The resistivity times λ is 15.1 × 10⁻¹⁶ Ω m² at 24° from [101], 19.9 along b and 23.3 at 3° from [10−1], with a harmonic mean of 18.8.", "The remaining notes are on the crystal's structure and ground state.", "Another structure of this formula, one built by analogy with a form of La₂Pd₆Be, in space group R-3m, lies 37 meV per atom below the crystal."]}, "run_times": {"this_property": ["r²SCAN single point with band energies, 5 runs (9 atoms, 288 k-points): from 9 s (bands at 129 k-points) to 26 s (bands at 889 k-points) on 16 vCPUs (AMD EPYC), summing to 88 s.", "BoltzTraP2, band interpolation and Boltzmann transport, 3 runs (9 atoms, 4 bands): from 3 s (129 irreducible k-points) to 6 s (889 irreducible k-points) on 4 vCPUs (AMD EPYC), summing to 12 s.", "Together these used 24 vCPU-minutes."]}}